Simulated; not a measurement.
{"formula": "LiClO4", "space_group": "Pnma", "property": "relaxed structure and ground state", "method": {"name": "MS2", "program": "VASP 6.6.1", "in_general": "The crystal is relaxed with density functional theory in VASP, a plane-wave PAW code, using MS2, a meta-GGA functional, with spin. DFT starts from a learned potential's guess (PET-MAD or PET-OMat) where that lies near the starting structure, and from the starting structure too where the guess goes far. A few collinear magnetic orders are tried wherever a moment survives, and the relaxation keeps the starting symmetry unless such an order lowers it. All this is at 0 K, for perfectly ordered crystals, without zero-point energy, spin–orbit coupling, a Hubbard U or long-range dispersion forces. VASP gives the energies, forces and stresses, and our own optimiser moves the atoms and the cell, with the stress corrected for the finite cutoff. In our tests, runs on one structure settled in states up to 0.17 eV per atom apart, and volumes were up to 8% too small."}, "structure": {"cell": {"a": 8.625, "b": 6.833, "c": 4.848}, "sites": [["Li", "4a", 0, 0, 0], ["Cl", "4c", 0.1823, 0.25, 0.4612], ["O", "4c", 0.128, 0.25, 0.7435], ["O", "4c", 0.3518, 0.25, 0.4551], ["O", "8d", 0.1289, 0.0756, 0.3238]], "relaxed_in": "MS2", "starting_structure": "a measured one from the Crystallography Open Database", "before_relaxation": {"space_group": "Pnma", "cell": {"a": 8.657, "b": 6.913, "c": 4.832}, "sites": [["Li", "4a", 0, 0, 0], ["Cl", "4c", 0.1826, 0.25, 0.4581], ["O", "4c", 0.129, 0.25, 0.7395], ["O", "4c", 0.3499, 0.25, 0.4533], ["O", "8d", 0.1291, 0.0793, 0.3211]]}}, "values": {"volume_Å3_per_atom": 11.91, "density_g_per_cm3": 2.47, "formation_energy_eV_per_atom": -0.521, "band_gap_eV": 6.88, "least_direct_gap_eV": 6.91, "magnetic_order": "none"}, "measured": ["Measured at an unlisted temperature: a = 8.657 Å, b = 6.913 Å and c = 4.832 Å (Wickleder, Zeitschrift für anorganische und allgemeine Chemie 629, 1466, 2003; COD 1536552). The relaxed volume is 1.2% smaller. In the measured cell, the relaxed fractional coordinates put every atom within 0.03 Å of its measured place."], "notes_on_the_results": {"notes": ["Relaxed LiClO₄: space group Pnma, 24 atoms in the primitive cell, 11.91 Å³ per atom, 2.47 g/cm³", "Neighbours: Li has 6 O (2 at 1.99, 2 at 2.14 and 2 at 2.38 Å) [LiO₆ octahedron, uneven bonds, angles 76 to 104°]. Cl has 4 O (2 at 1.44, 1 at 1.45 and 1 at 1.46 Å). O1 has 1 Cl at 1.45 Å and 2 Li at 2.38 Å. O2 has 1 Cl at 1.46 Å and 2 Li at 2.14 Å. O3 has 1 Cl at 1.44 Å and 1 Li at 1.99 Å. The shortest Li–Li distance is 3.42 Å.", "Formation energy: −0.521 eV per atom, from bcc Li (space group Im-3m), Cl₂ molecules and O₂ molecules.", "Magnetism: no moments survive from a start with parallel spins.", "Band gap (MS2): 6.88 eV, indirect, from the zone-boundary point k = (0, 0.5, 0) to Γ. The least direct gap is 6.91 eV, at Γ. Here k is in the reciprocal axes of the conventional cell."]}, "run_times": {"this_calculation": ["The learned potential PET-MAD, first guess at the structure, which DFT may not use (24 atoms): 15 s on 4 vCPUs (AMD EPYC).", "VASP, MS2 single point (24 atoms, 24 k-points, spin-polarised, light settings): 7.7 min on 4 vCPUs (AMD EPYC).", "VASP, MS2 single point (24 atoms, 72 k-points): 4.5 min on 16 vCPUs (AMD EPYC).", "The learned potential PET-OMat, finite-difference Hessian to precondition DFT's relaxation (24 atoms): 8 s on 4 vCPUs (Intel Xeon).", "VASP, MS2 relaxation (24 atoms, 24 k-points, 3 steps): 4.1 min on 16 vCPUs (AMD EPYC).", "VASP, MS2 single point with band energies (24 atoms, 36 k-points, bands at 85 k-points): 17 min on 16 vCPUs (AMD EPYC).", "Together these used 7.3 vCPU-hours."]}}